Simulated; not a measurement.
{"property": "XPS core-level shifts at a defect", "host": "zinc-blende InP", "formula": "InP", "space_group": "F-43m", "defect": "Cd on a site of In next to an interstitial H", "symbol": "Cd_In–H_i(0)", "charge": 0, "series": ["Core-level shifts of Cd in zinc-blende InP", "Core-level shifts of the host's atoms around a guest on a site of In next to an interstitial H in zinc-blende InP"], "method": "Every value is calculated by DFT, and not measured, in the plane-wave PAW program VASP 6.6.1. The cell has 216 sites, on a lattice from r²SCAN in our DFT code, with one mean-value k-point, a cutoff of 320 eV and the PAW files Cd, H, In and P_GW. The start is the lowest state of this charge in an earlier search of many sites, shapes and spins, in r²SCAN and HSE06. Its relaxation is in the meta-GGA r²SCAN, as a closed shell. That state's bonds, charges and core levels are used to choose at most three atoms, within 5.5 Å of the defect. On that structure, r²SCAN, the screened hybrid HSE06 and the GGA PBEsol give each one's binding energy as the difference of two total energies (ΔSCF), without and with a whole core hole. Its electron leaves the cell, the valence electrons relax, and the atoms and the other core electrons are held. The hole has no spin, and there is no spin–orbit coupling. Such an energy holds a constant of the PAW file, so only its shift is given, from a reference in the same supercell. Our own code aligns each cell with the perfect one by its far atoms' core levels, and takes out the potential of a charged defect's images, as Kumagai and Oba's point charges (Phys. Rev. B 89, 195205) in the crystal's calculated static permittivity. Bader charges are from critic2, with the smooth valence density summed in the whole density's basins, so they can differ from all-electron ones. The warm-ups start from neutral atoms' density, which in a charged cell draws a harmless warning from VASP's mixer (BRMIX).", "definitions": "A positive shift is to a higher binding energy. It's that between two peaks of one sample, with one Fermi level, in the limit of few defects. A defect that moves the Fermi level also moves all the peaks together, which isn't counted. A charged defect's own potential is counted, with no screening by free carriers or by a nearby defect of the other sign. The initial-state part is from the Kohn–Sham core level in the ground state, and the screening part is the rest, which is negative where the electrons screen the hole better than at the reference. The final state is the one that an SCF with a closed shell reached, and there are no satellites, widths or intensities. Few atoms lie beside a dilute defect, so a shift doesn't show that its peak could be seen. A small v is a vacancy.", "lab_check": "This method missed its lab check, whose mark was a mean miss of 25%. On 36 shifts of a host's atom with one or two known bonds changed, r²SCAN's mean miss was 0.63 eV, or 56% of the measured shifts' mean size (59% in HSE06 and 52% in PBEsol). Of the 34 that were measured at 0.3 eV or more, it gave 33 the right sign and 1 almost no shift, but it gave the smaller shift of Si–H in silicon the wrong sign. All are lines of O, C, Si, Ge or As, so no metal's line was checked, and none was measured at a lone defect in a bulk crystal. They are of the same bond at a surface, at an interface or in a film, where its strain, screening and charge differ. Our shift was too large in 13 of the 14 where our defect was charged (mostly O–H), and too small in 15 of the 22 where it was neutral. On 6 shifts between two forms of a guest, mostly in heavily doped or implanted samples, r²SCAN's mean miss was 2.55 eV (89%), with every sign right. Most of that miss is from two shifts in SiO₂ between forms of opposite charge, which it made about 2.5 times too large.", "known_error": "In our tests in r²SCAN, a cell about twice as large moved 35 shifts at 16 charged defects by a mean 0.02 eV (1.5% of their mean size) and at most 0.08, and 12 shifts at 6 neutral ones by a mean 0.04 eV (6%) and at most 0.15, at a deep defect in silicon. A cutoff of 600 eV with harder PAW files for the light elements moved 20 shifts by a mean 0.01 eV (0.7%). Like atoms' core levels in the perfect cells differ by up to 0.04 eV, and mostly by under 0.01, so a shift of under 0.1 eV means little. Searching 61 defects again, with three times the random moves, found a lower state at 7 of their 183 stable charges (4%).", "notes": ["H has no core level.", "With one k-point, atoms that should be alike beside a deep defect in silicon can differ in their places and shifts, and the most shifted of them is the one given. This host's narrow gap probably gives it the same error.", "In our tests on a few gas molecules, the frozen core of this PAW file for P made P 2p shifts about 8% larger than all-electron ΔSCF's in PySCF."], "lines": [{"line": "Cd 3d", "atom": "Cd1", "which": "the defect's own Cd", "neighbours_in_r²SCAN": "1 H at 2.14 Å and 3 P at 2.48 Å", "Bader_charge_in_r²SCAN_e": 0.57, "against": "the line of Cd_In(-1) in the same crystal", "shift_eV": {"r²SCAN": 0.86, "HSE06": 0.87, "PBEsol": 0.79}, "agreement_between_methods": "The three methods agree on the sign. They span 0.08 eV, or 10% of their mean size.", "parts_in_r²SCAN_eV": {"initial_state": 0.81, "screening": 0.05}, "alignment_and_images_included_in_r²SCAN_eV": 0.18, "reference_sites_in_r²SCAN": [{"neighbours": "4 P at 2.55 Å", "Bader_charge_e": 0.6}]}, {"line": "P 2p", "atom": "P3", "which": "a P that is bonded to H, and is on or near a site of its own, 1.4 Å from the nearest part of the defect", "neighbours_in_r²SCAN": "1 H at 1.41 Å and 3 In at 2.57 Å", "Bader_charge_in_r²SCAN_e": -0.1, "against": "the line of P in the perfect crystal", "shift_eV": {"r²SCAN": 0.66, "HSE06": 0.65, "PBEsol": 0.53}, "agreement_between_methods": "The three methods agree on the sign. They span 0.13 eV, or 21% of their mean size.", "parts_in_r²SCAN_eV": {"initial_state": 0.39, "screening": 0.27}, "alignment_and_images_included_in_r²SCAN_eV": -0.01, "reference_sites_in_r²SCAN": [{"neighbours": "4 In at 2.56 Å", "Bader_charge_e": -0.82}]}, {"line": "P 2p", "atom": "P6", "which": "of the P at and around the defect, the one with the largest negative initial-state shift, which is on or near a site of its own, 2.5 Å from the nearest part of the defect", "neighbours_in_r²SCAN": "1 Cd at 2.48 Å and 3 In at 2.54 to 2.55 Å", "Bader_charge_in_r²SCAN_e": -0.82, "against": "the line of P in the perfect crystal", "shift_eV": {"r²SCAN": -0.15, "HSE06": -0.17, "PBEsol": -0.13}, "agreement_between_methods": "The three methods agree on the sign. They span 0.04 eV, or 27% of their mean size.", "parts_in_r²SCAN_eV": {"initial_state": -0.17, "screening": 0.02}, "alignment_and_images_included_in_r²SCAN_eV": -0.01, "reference_sites_in_r²SCAN": [{"neighbours": "4 In at 2.56 Å", "Bader_charge_e": -0.82}]}], "structure_in_r²SCAN": {"shape": "One Cd lies 0.63 Å from a 4-fold site of In, with 1 H at 2.14 Å and 3 P at 2.48 Å. One H lies between the sites, with 1 P at 1.41 Å. Those two atoms are 2.14 Å apart.", "largest_force_eV_per_Å": 0.03, "triplet_above_the_closed_shell_at_this_structure_and_k_point_eV": 1.71, "nearest_and_most_shifted_atoms": {"columns": "atom, x, y and z (Å from the defect's middle), Bader charge (e), and initial-state shift (eV; Cd 3d, In 3d and P 2p) from its own site in the perfect crystal, or for one of the defect's own atoms from its reference. The initial-state shifts of In are rough here, with the d shell frozen, which has moved them by up to 0.6 eV, or more than their size", "rows": ["Cd1 0.620 0.614 -0.620 +0.57 +0.81", "H2 -0.619 -0.614 0.620 -0.50 –", "P3 -1.436 -1.434 1.434 -0.10 +0.39", "P4 1.772 -1.257 -1.773 -0.82 -0.17", "P5 1.768 1.770 1.253 -0.82 -0.17", "P6 -1.256 1.768 -1.768 -0.82 -0.17", "In7 -2.777 0.306 2.772 +0.82 +0.07", "In8 0.303 -2.775 2.774 +0.82 +0.07", "In9 -2.776 -2.773 -0.307 +0.82 +0.07", "In10 3.240 0.228 -3.240 +0.81 -0.06", "In11 0.224 3.237 -3.237 +0.82 -0.06", "In12 3.237 3.238 -0.229 +0.81 -0.06", "In13 3.223 -2.691 -0.265 +0.83 -0.04", "In14 0.264 -2.691 -3.225 +0.83 -0.04", "In15 3.222 0.265 2.689 +0.83 -0.04", "In16 -2.689 0.264 -3.224 +0.83 -0.04"]}, "references": {"Cd_In(-1)": "One Cd lies on a 4-fold site of In, with 4 P at 2.55 Å."}, "primitive_cell_Å": ["2.9534 -2.9534 0.0000", "-2.9534 0.0000 -2.9533", "2.9534 2.9534 0.0000"], "supercell_matrix": [[-3, -6, -3], [-3, 0, 3], [-3, 0, -3]], "nearest_image_Å": 17.7}, "run_times": ["r²SCAN relaxation in VASP, with core levels and a triplet's single point, 2 runs (216 to 217 atoms): 994 to 1,136 s each on 16 vCPUs (AMD EPYC, Intel Xeon).", "r²SCAN relaxation of the perfect cell in VASP, with core levels (216 atoms): 286 s on 16 vCPUs (Intel Xeon).", "r²SCAN single point in VASP, and its Bader charges in critic2, 3 runs (216 to 217 atoms): 283 to 482 s each on 16 vCPUs (AMD EPYC, Intel Xeon).", "r²SCAN single points without a core hole and with each, in VASP, from a semilocal warm-up, 3 runs (216 to 217 atoms): 763 to 2,788 s each on 16 vCPUs (AMD EPYC, Intel Xeon).", "HSE06 single point without a core hole, in VASP, from a semilocal warm-up, 3 runs (216 to 217 atoms): 1,783 to 3,980 s each on 16 vCPUs (AMD EPYC, Intel Xeon).", "HSE06 single point with a core hole, in VASP, from a semilocal warm-up, 5 runs (216 to 217 atoms): 1,462 to 2,861 s each on 16 vCPUs (AMD EPYC, Intel Xeon).", "PBEsol single points without a core hole and with each, in VASP, from a semilocal warm-up, 3 runs (216 to 217 atoms): 291 to 882 s each on 16 vCPUs (AMD EPYC, Intel Xeon).", "PBEsol single point without a core hole, in VASP, from a semilocal warm-up (216 atoms): 126 s on 16 vCPUs (Intel Xeon)."]}